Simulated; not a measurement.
{"formula": "MnF3", "space_group": "C2/c", "property": "lattice thermal conductivity", "of": {"temperature_K": 600}, "method": {"name": "the phonons' Boltzmann equation with three-phonon, four-phonon and isotope scattering but none by spins, and wave-like tunnelling between branches, on forces from r²SCAN+U", "program": "The DFT code, phono3py 4.13 and FourPhonon 1.3, with our own scripts for the force constants", "known_error": "In our test of r²SCAN near 300 K on 7 crystals with such strongly damped phonons, it was typically a factor of 1.4 from the measured value, and mostly too low. None of those was a metal or a magnet, or held hydrogen."}, "notes": ["The conductivity is a mean over directions, for the perfect lattice as it is at 0 K, whether or not that survives to this temperature.", "The force constants were fitted to the forces in 178 randomly displaced supercells, with Born charges found by perturbation theory with PBEsol+U, on the crystal as relaxed in that, with a U of 3.9 eV on Mn.", "The forces are those of the ferromagnetic state that was calculated, at 0 K. Heat that the spins carry is left out, and so is their scattering of phonons. That scattering would lower the lattice's part, above all where the spins are disordered. In our test at 300 K, MnF₂, MnO and MnTe, and NiO and Fe₂O₃ with a U, came out at 0.7 to 1.4 times their measured conductivities, but Cr₂O₃ at 3.4 times.", "The strongest bonds set the cubic forces' share, which says little of a loosely held atom.", "The carriers' medians are weighted by the heat that each mode carries, and that of the free path needn't be the product of the other two. These medians follow whichever modes still carry the heat, so more scattering can raise them.", "Branches are counted from the lowest at each wavevector.", "The phonons' mesh has 1,386 wavevectors, and a listed mode's share of the heat is that of all its equivalent wavevectors together. The modes nearest Γ also stand for the longer waves that the mesh misses, so their shares, and those of the lowest frequencies, depend on the mesh. The four-phonon rates are sampled at random, so the lifetime and share of a mode that is scattered mostly that way can be far off.", "Tunnelling between branches is in the conductivity, and is left out of the shares of the heat and of the medians.", "The grains' walls are taken to scatter every phonon. The values by axis within one grain have the bulk crystal's tunnelling.", "An element's sites are numbered in the order in which the structure lists them.", "The heat capacity and the diffusivity too are the vibrations' alone.", "Wavevectors q are in the reciprocal axes of the conventional cell.", "The remaining notes are on the crystal's structure and ground state.", "In our tests on five chlorides and bromides, the gap in r²SCAN with a U was up to 1.5 eV too narrow. We have tested no fluoride, whose gap may be several eV too narrow.", "r²SCAN+U can choose the wrong magnetic order, or give one to a crystal that really has none."], "caution": "Some of these results are doubtful; see the notes after them.", "structure": {"cell": {"a": 8.902, "b": 5.048, "c": 5.516, "beta": 125.25}, "sites": [["Mn", "4c", 0.25, 0.25, 0], ["F", "4e", 0, 0.6303, 0.25], ["F", "8f", 0.1929, 0.0376, 0.2604]], "relaxed_in": "r²SCAN+U (U = 1.7 eV on Mn)", "starting_structure": "a measured one from the Crystallography Open Database"}, "values": {"conductivity_W_per_m_K": 2.4, "conductivity_by_axis_W_per_m_K": {"a": 2.4, "b": 1.9, "c": 2.6}, "principal_conductivities_W_per_m_K": [1.9, 2.4, 2.9], "isotopically_pure_conductivity_W_per_m_K": 2.4, "conductivity_in_100_nm_grains_W_per_m_K": 2.2, "conductivity_by_axis_within_one_100_nm_grain_W_per_m_K": {"a": 2.3, "b": 1.8, "c": 2.5}, "frequency_below_which_heat_is_carried_in_100_nm_grains_cm-1": {"50%": 83, "90%": 330}, "percent_of_heat_by_the_lowest_three_branches_in_100_nm_grains": 67, "lattice_thermal_diffusivity_mm2_per_s": 0.77, "isochoric_heat_capacity_MJ_per_m3_K": 3.11, "heat_carriers": {"median_free_path_nm": 3.7, "median_speed_km_per_s": 2.5, "median_lifetime_ps": 1.4, "percent_of_heat_capacity_that_carries_half_the_heat": 3.2}, "frequency_below_which_heat_is_carried_cm-1": {"50%": 80, "90%": 317}, "percent_of_heat_by_frequency_cm-1": {"0 to 50": 27, "50 to 100": 37, "100 to 150": 11, "150 to 200": 6, "200 to 250": 4, "250 to 300": 3, "300 to 350": 3, "350 to 400": 2, "400 to 450": 2, "450 to 500": 2, "over 500": 3}, "percent_of_heat_by_branch": {"1": 30, "2": 24, "3": 16, "4": 2, "5": 4, "6": 2, "7 to 24": 22}, "modes_that_carry_the_most_heat": [{"branch": 1, "at": "q = (1/7, 0, −1/9)", "equivalent_wavevectors": 2, "frequency_cm-1": 16, "speed_km_per_s": 2.5, "lifetime_ps": 29, "percent_of_heat": 1.2}, {"branch": 2, "at": "q = (1/7, 1/11, 0)", "equivalent_wavevectors": 4, "frequency_cm-1": 27, "speed_km_per_s": 3.8, "lifetime_ps": 8.0, "percent_of_heat": 1.2}, {"branch": 1, "at": "q = (1/7, 0, 0)", "equivalent_wavevectors": 2, "frequency_cm-1": 13, "speed_km_per_s": 2.1, "lifetime_ps": 44, "percent_of_heat": 1.2}, {"branch": 2, "at": "q = (1/7, 1/11, −1/9)", "equivalent_wavevectors": 4, "frequency_cm-1": 22, "speed_km_per_s": 2.4, "lifetime_ps": 18, "percent_of_heat": 1.1}, {"branch": 3, "at": "q = (1/7, 1/11, 0)", "equivalent_wavevectors": 4, "frequency_cm-1": 40, "speed_km_per_s": 5.3, "lifetime_ps": 3.9, "percent_of_heat": 1.1}, {"branch": 3, "at": "q = (0, 0, 1/9)", "equivalent_wavevectors": 2, "frequency_cm-1": 42, "speed_km_per_s": 5.1, "lifetime_ps": 6.7, "percent_of_heat": 1.1}, {"branch": 3, "at": "q = (1/7, 0, −1/9)", "equivalent_wavevectors": 2, "frequency_cm-1": 32, "speed_km_per_s": 4.8, "lifetime_ps": 6.7, "percent_of_heat": 1.0}, {"branch": 3, "at": "q = (0, 1/11, 0)", "equivalent_wavevectors": 2, "frequency_cm-1": 23, "speed_km_per_s": 3.7, "lifetime_ps": 11, "percent_of_heat": 0.8}], "heat_capacity_weighted_anharmonic_linewidth_percent_of_frequency": 7.2, "cubic_forces_at_classical_thermal_displacements_percent_of_harmonic": 28, "four_phonon_percent_of_heat_carrying_phonons_scattering": 19, "tunnelling_percent_of_conductivity": 25}, "ground_state": {"method": "r²SCAN+U", "program": "dft", "energy_above_hull_meV_per_atom": 0, "magnetic_order": "ferromagnetic"}, "notes_on_the_results": {"notes": ["The direction of the lowest principal value lies along b.", "The conductivity would be 19% higher without four-phonon scattering, and 1% lower in the relaxation-time approximation.", "Our own correction for the longest sound waves, which phono3py's mesh samples poorly, gives 5% of the conductivity.", "Tunnelling isn't calculated again for the mean values without four-phonon scattering, with one isotope of each element and in grains, but is held at 0.60 W/(m K).", "By the fitted force constants, the lowest optical mode at Γ is 110 cm⁻¹, with 100% of its kinetic energy on F (59% on F1 and 41% on F2); and the lowest mode of the waves that double the cell, at q = (1/2, 1/2, 1/2), is 74 cm⁻¹, with 53% of its kinetic energy on Mn and 47% on F (29% on F2 and 18% on F1).", "At 600 K its phonons are strongly damped. Heat then also shifts their frequencies, which is left out, and can change the value by a third or more.", "A separate calculation of its harmonic spectrum, by frozen waves, found no imaginary mode at its own wavevectors.", "The remaining notes are on the crystal's structure and ground state.", "The gap depends on the magnetic order: on the k-points of the final runs in r²SCAN+U, an order with opposed spins at +7.9 meV per Mn has a gap about 1.0 eV wider than the given order's."]}, "run_times": {"this_property": ["Drawing of randomly displaced supercells: 1 s on 4 vCPUs (Intel Xeon).", "r²SCAN+U single point, 164 runs (spin-polarised): from 9 s (24 atoms, 24 k-points) to 2.8 min (40 atoms, 50 k-points) on 16 vCPUs, summing to 51 min.", "r²SCAN+U single point, 18 runs (24 atoms, 18 k-points, spin-polarised): 26 to 30 s each on 4 vCPUs (AMD EPYC), summing to 8.5 min.", "PBEsol+U single point, 5 runs (8 atoms, spin-polarised): from 6 s (100 k-points) to 18 s (384 k-points) on 4 vCPUs (AMD EPYC), summing to 45 s.", "PBEsol+U search for the lowest filling of the orbitals, 2 runs (8 atoms, 3×3×3 k-mesh, spin-polarised, light settings): 3 to 4 s each on 4 vCPUs (AMD EPYC).", "PBEsol+U relaxation (8 atoms, 180 k-points, spin-polarised, 9 steps): 14 s on 16 vCPUs (AMD EPYC).", "PBEsol+U single point with band energies (8 atoms, 384 k-points, bands at 342 k-points, spin-polarised): 13 s on 16 vCPUs (AMD EPYC).", "PBEsol+U single point with band energies (8 atoms, 384 k-points, bands at 32 k-points, spin-polarised): 17 s on 4 vCPUs (AMD EPYC).", "PBEsol+U DFPT permittivity and Born charges with their ground state (8 atoms, 384 k-points, 384-point k-mesh for the field's response in a reduced basis, 1,024-point k-mesh for the sum of the electric susceptibility, spin-polarised): 3.3 min on 16 vCPUs (AMD EPYC).", "phono3py and FourPhonon, phonon Boltzmann transport with three-phonon scattering and randomly sampled four-phonon processes, after a fit of force constants to given forces (8 atoms, 1,386 three-phonon q-points): 6.5 min on 16 vCPUs (AMD EPYC).", "Together these used 17 vCPU-hours."]}}